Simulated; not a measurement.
{"material": "monolayer antimonene on Ni(100)", "family": "contacts to monolayer semiconductors", "design": {"channel": "antimonene", "contact": "Ni", "face": "(100)"}, "system": "monolayer antimonene on Ni(100)", "channel": "antimonene", "contact": "Ni", "contact_structure": "fcc", "contact_face": "(100)", "method": "One unstrained sheet on a slab of the contact, relaxed in r²SCAN+rVV10 by our DFT code, with 0.1 eV of Gaussian smearing, from a structure that the learned potential PET-MAD had chosen and relaxed. The free sheet's HSE06 band edges, with spin–orbit shifts from r²SCAN in VASP, are placed by the electrostatic potential at the sheet's innermost atoms. The values are the cells' weighted mean.", "check_against_measurements": {"summary": "Against published spectra of 18 monolayers on clean conductors (such as those of Bruix et al.), hole barriers were 0.20 eV off (root mean square, and 0.64 at worst), and the change from one channel to another 0.13 eV off, while three monolayer transistors' electron barriers (Xing et al. and Liu et al.) were 0.16 to 0.63 eV under the calculated ones. The change from one contact to another is much less sure: in those spectra it was 0.23 eV off, no better than predicting no change (0.20), and in devices, mostly of thicker flakes that were calculated as one sheet, it was 0.34 eV off against 0.42, a gain that rests on one laboratory's series, with only 5 of 14 large calculated changes measured at half their size or more. One more measured contact gave no result, as its relaxation didn't settle. A later comparison, with one spectrum each of MoSSe, WSSe, PtTe₂, phosphorene, arsenene and PbI₂ (such as that of Sakano et al.), was worse: their hole barriers were 0.38 eV off (0.73 for phosphorene), and a change of channel 0.41 eV, against 0.73 for predicting none. Beyond those, only the dichalcogenides of Mo and W, PtSe₂, InSe and GaSe were compared. The other properties, the metallic compounds and most of the other contacts weren't.", "properties": {"electron barrier": {"bar": "missed, with an error of 0.23 eV in a change of contact in spectra, against 0.20 for predicting no change, though it met the bar in devices and, over all the spectra, for a change of channel", "least_change_taken_as_resolved": "0.45 eV"}, "hole barrier": {"bar": "missed, with an error of 0.23 eV in a change of contact in spectra, against 0.20 for predicting no change, though it met the bar in devices and, over all the spectra, for a change of channel", "least_change_taken_as_resolved": "0.45 eV"}}, "failed": {"a barrier's change between two contacts, against spectra": "an error in a change of 0.23 eV, against a bar of 0.40 and 0.20 for predicting no change, though it beat that against devices"}}, "limits": "This is an ideal, clean and static contact to an undoped sheet, unlike a metal that is evaporated straight onto one. The free sheet's edges are moved rigidly, which leaves out the contact's screening of the gap and the mixing of their states. Barriers read from transistors can be far lower. Only pure Fe, Co and Ni have spin, and no charge density wave is looked for, though a contact's free top layer can relax into one. The sheet can shift one thin slab's work function by up to about 0.3 eV.", "caution": "Some of these results are doubtful; see the notes after them.", "definitions": "The electron barrier is the sheet's conduction edge less the Fermi level, and the hole barrier the Fermi level less its valence edge. The spacing is between the two facing planes of atoms. The work of separation parts the two without letting either relax.", "free_sheet": {"structure": "buckled honeycomb", "lattice_A": [4.071, 4.071], "ionisation_energy_eV": 4.9, "electron_affinity_eV": 3.431}, "values": {"electron_barrier_eV": 0.934, "hole_barrier_eV": 0.535, "work_function_of_slab_underside_eV": 5.062, "vacuum_level_change_on_adding_sheet_eV": -0.627, "rigid_work_of_separation_J_per_m2": 1.902, "spacing_between_outer_planes_A": 2.156}, "cells": [{"contact_thickness": "5 planes", "contact_strains": [0.0171, -0.0213], "area_A2": 71.75, "weight": 0.5, "values": {"electron_barrier_eV": 0.924, "hole_barrier_eV": 0.545, "work_function_of_slab_underside_eV": 5.059, "vacuum_level_change_on_adding_sheet_eV": -0.63, "rigid_work_of_separation_J_per_m2": 1.897, "spacing_between_outer_planes_A": 2.153}, "largest_force_eV_per_A": 0.01, "structure_from_learned_potential": {"cell_A": [[0.0, 7.051, 0.0], [-10.177, -3.525, 0.0], [0.0, 0.0, 24.76]], "symbols": ["Sb", "Sb", "Sb", "Sb", "Sb", "Sb", "Sb", "Sb", "Sb", "Sb", "Ni", "Ni", "Ni", "Ni", "Ni", "Ni", "Ni", "Ni", "Ni", "Ni", "Ni", "Ni", "Ni", "Ni", "Ni", "Ni", "Ni", "Ni", "Ni", "Ni", "Ni", "Ni", "Ni", "Ni", "Ni", "Ni", "Ni", "Ni", "Ni", "Ni", "Ni", "Ni", "Ni", "Ni", "Ni", "Ni", "Ni", "Ni", "Ni", "Ni", "Ni", "Ni", "Ni", "Ni", "Ni", "Ni", "Ni", "Ni", "Ni", "Ni", "Ni", "Ni", "Ni", "Ni", "Ni", "Ni", "Ni", "Ni", "Ni", "Ni"], "positions_A": [[-15.659, 1.577, 16.13], [-13.545, 2.923, 17.598], [-11.432, 1.569, 16.12], [-9.3, 2.847, 17.54], [-13.559, 5.258, 15.799], [-11.639, 6.271, 17.757], [-7.19, 1.689, 15.834], [-5.303, 2.75, 17.76], [-9.738, 5.211, 15.844], [-7.626, 6.376, 17.54], [-1.707, 5.292, 13.796], [-10.176, 0.009, 13.915], [-3.39, 3.526, 13.877], [-1.668, 1.759, 13.894], [0.004, -0.002, 13.891], [-6.781, 3.533, 13.908], [-5.112, 1.759, 13.896], [-3.39, -0.013, 13.878], [-8.522, 1.772, 13.792], [-6.784, -0.004, 13.89], [-5.076, -1.761, 13.798], [-8.437, -1.755, 13.79], [-1.696, 0.006, 12.149], [-10.179, 1.764, 12.131], [-3.392, 5.285, 12.134], [-1.692, 3.513, 12.15], [-10.187, -1.757, 12.146], [-6.78, -1.761, 12.131], [-5.09, 3.513, 12.149], [-3.392, 1.762, 12.161], [-8.48, 3.528, 12.14], [-6.773, 1.767, 12.146], [-5.086, 0.006, 12.149], [-8.481, 0.004, 12.14], [-1.696, 1.763, 10.409], [-10.177, -3.525, 10.409], [-3.392, 0.0, 10.409], [-1.696, 5.288, 10.409], [-10.177, 0.0, 10.409], [-6.784, 0.0, 10.409], [-5.088, 5.288, 10.409], [-3.392, 3.525, 10.409], [-8.48, -1.763, 10.409], [-6.784, 3.525, 10.409], [-5.088, 1.763, 10.409], [-8.48, 1.763, 10.409], [-1.696, 3.525, 8.675], [-10.177, -1.763, 8.675], [-3.392, 1.763, 8.675], [-1.696, 0.0, 8.675], [-10.177, 1.763, 8.675], [-6.784, 1.763, 8.675], [-5.088, 0.0, 8.675], [-3.392, 5.288, 8.675], [-8.48, 0.0, 8.675], [-6.784, -1.763, 8.675], [-5.088, 3.525, 8.675], [-8.48, 3.525, 8.675], [-1.696, 5.288, 7.0], [-10.177, 0.0, 7.0], [-3.392, 3.525, 7.0], [-1.696, 1.763, 7.0], [-10.177, -3.525, 7.0], [-6.784, 3.525, 7.0], [-5.088, 1.763, 7.0], [-3.392, 0.0, 7.0], [-8.48, 1.763, 7.0], [-6.784, 0.0, 7.0], [-5.088, -1.763, 7.0], [-8.48, -1.763, 7.0]]}, "structure_after_dft": {"cell_A": [[0.0, 7.051, 0.0], [-10.177, -3.525, 0.0], [0.0, 0.0, 24.76]], "symbols": ["Sb", "Sb", "Sb", "Sb", "Sb", "Sb", "Sb", "Sb", "Sb", "Sb", "Ni", "Ni", "Ni", "Ni", "Ni", "Ni", "Ni", "Ni", "Ni", "Ni", "Ni", "Ni", "Ni", "Ni", "Ni", "Ni", "Ni", "Ni", "Ni", "Ni", "Ni", "Ni", "Ni", "Ni", "Ni", "Ni", "Ni", "Ni", "Ni", "Ni", "Ni", "Ni", "Ni", "Ni", "Ni", "Ni", "Ni", "Ni", "Ni", "Ni", "Ni", "Ni", "Ni", "Ni", "Ni", "Ni", "Ni", "Ni", "Ni", "Ni", "Ni", "Ni", "Ni", "Ni", "Ni", "Ni", "Ni", "Ni", "Ni", "Ni"], "positions_A": [[-15.621, 1.669, 16.206], [-13.558, 3.004, 17.697], [-11.495, 1.671, 16.202], [-9.346, 2.915, 17.598], [-13.563, 5.288, 15.85], [-11.623, 6.331, 17.766], [-7.246, 1.745, 15.904], [-5.325, 2.805, 17.77], [-9.695, 5.27, 15.91], [-7.594, 6.442, 17.598], [-1.696, 5.283, 13.832], [-10.165, 0.002, 13.881], [-3.392, 3.537, 13.876], [-1.674, 1.761, 13.898], [0.0, 0.004, 13.882], [-6.795, 3.527, 13.88], [-5.11, 1.76, 13.9], [-3.392, -0.018, 13.879], [-8.514, 1.764, 13.798], [-6.785, 0.003, 13.879], [-5.089, -1.766, 13.833], [-8.447, -1.761, 13.795], [-1.698, 0.001, 12.158], [-10.177, 1.763, 12.14], [-3.392, 5.285, 12.15], [-1.695, 3.519, 12.158], [-10.194, -1.763, 12.151], [-6.784, -1.763, 12.139], [-5.089, 3.519, 12.158], [-3.392, 1.76, 12.175], [-8.483, 3.527, 12.14], [-6.767, 1.763, 12.152], [-5.086, 0.001, 12.158], [-8.479, 0.002, 12.14], [-1.696, 1.763, 10.411], [-10.177, -3.525, 10.411], [-3.392, 0.0, 10.411], [-1.696, 5.288, 10.411], [-10.177, 0.0, 10.411], [-6.784, 0.0, 10.411], [-5.088, 5.288, 10.411], [-3.392, 3.525, 10.411], [-8.48, -1.763, 10.411], [-6.784, 3.525, 10.411], [-5.088, 1.763, 10.411], [-8.48, 1.763, 10.411], [-1.696, 3.525, 8.653], [-10.177, -1.763, 8.653], [-3.392, 1.763, 8.653], [-1.696, 0.0, 8.653], [-10.177, 1.763, 8.653], [-6.784, 1.763, 8.653], [-5.088, 0.0, 8.653], [-3.392, 5.288, 8.653], [-8.48, 0.0, 8.653], [-6.784, -1.763, 8.653], [-5.088, 3.525, 8.653], [-8.48, 3.525, 8.653], [-1.696, 5.288, 6.976], [-10.177, 0.0, 6.976], [-3.392, 3.525, 6.976], [-1.696, 1.763, 6.976], [-10.177, -3.525, 6.976], [-6.784, 3.525, 6.976], [-5.088, 1.763, 6.976], [-3.392, 0.0, 6.976], [-8.48, 1.763, 6.976], [-6.784, 0.0, 6.976], [-5.088, -1.763, 6.976], [-8.48, -1.763, 6.976]]}}, {"contact_thickness": "6 planes", "contact_strains": [0.0171, -0.0213], "area_A2": 71.75, "weight": 0.5, "values": {"electron_barrier_eV": 0.943, "hole_barrier_eV": 0.526, "work_function_of_slab_underside_eV": 5.066, "vacuum_level_change_on_adding_sheet_eV": -0.624, "rigid_work_of_separation_J_per_m2": 1.907, "spacing_between_outer_planes_A": 2.16}, "largest_force_eV_per_A": 0.012, "structure_from_learned_potential": {"cell_A": [[0.0, 7.051, 0.0], [-10.177, -3.525, 0.0], [0.0, 0.0, 26.493]], "symbols": ["Sb", "Sb", "Sb", "Sb", "Sb", "Sb", "Sb", "Sb", "Sb", "Sb", "Ni", "Ni", "Ni", "Ni", "Ni", "Ni", "Ni", "Ni", "Ni", "Ni", "Ni", "Ni", "Ni", "Ni", "Ni", "Ni", "Ni", "Ni", "Ni", "Ni", "Ni", "Ni", "Ni", "Ni", "Ni", "Ni", "Ni", "Ni", "Ni", "Ni", "Ni", "Ni", "Ni", "Ni", "Ni", "Ni", "Ni", "Ni", "Ni", "Ni", "Ni", "Ni", "Ni", "Ni", "Ni", "Ni", "Ni", "Ni", "Ni", "Ni", "Ni", "Ni", "Ni", "Ni", "Ni", "Ni", "Ni", "Ni", "Ni", "Ni", "Ni", "Ni", "Ni", "Ni", "Ni", "Ni", "Ni", "Ni", "Ni", "Ni", "Ni", "Ni"], "positions_A": [[-15.657, 1.571, 17.864], [-13.542, 2.918, 19.33], [-11.43, 1.562, 17.853], [-9.298, 2.843, 19.27], [-13.557, 5.255, 17.532], [-11.638, 6.266, 19.491], [-7.187, 1.685, 17.566], [-5.301, 2.746, 19.494], [-9.738, 5.207, 17.576], [-7.625, 6.373, 19.271], [-1.709, 5.293, 15.529], [-10.177, 0.009, 15.648], [-3.39, 3.524, 15.611], [-1.668, 1.757, 15.625], [0.003, -0.003, 15.621], [-6.78, 3.532, 15.64], [-5.111, 1.757, 15.627], [-3.39, -0.012, 15.61], [-8.521, 1.771, 15.524], [-6.784, -0.005, 15.619], [-5.074, -1.761, 15.531], [-8.438, -1.756, 15.522], [-1.697, 0.005, 13.882], [-10.18, 1.763, 13.864], [-3.392, 5.283, 13.868], [-1.692, 3.512, 13.884], [-10.187, -1.757, 13.879], [-6.779, -1.762, 13.864], [-5.089, 3.512, 13.883], [-3.392, 1.762, 13.893], [-8.479, 3.527, 13.872], [-6.772, 1.766, 13.878], [-5.086, 0.005, 13.882], [-8.482, 0.003, 13.873], [-1.696, 1.763, 12.142], [-10.177, -3.525, 12.142], [-3.392, 0.0, 12.142], [-1.696, 5.288, 12.142], [-10.177, 0.0, 12.142], [-6.784, 0.0, 12.142], [-5.088, 5.288, 12.142], [-3.392, 3.525, 12.142], [-8.48, -1.763, 12.142], [-6.784, 3.525, 12.142], [-5.088, 1.763, 12.142], [-8.48, 1.763, 12.142], [-1.696, 3.525, 10.409], [-10.177, -1.763, 10.409], [-3.392, 1.763, 10.409], [-1.696, 0.0, 10.409], [-10.177, 1.763, 10.409], [-6.784, 1.763, 10.409], [-5.088, 0.0, 10.409], [-3.392, 5.288, 10.409], [-8.48, 0.0, 10.409], [-6.784, -1.763, 10.409], [-5.088, 3.525, 10.409], [-8.48, 3.525, 10.409], [-1.696, 5.288, 8.675], [-10.177, 0.0, 8.675], [-3.392, 3.525, 8.675], [-1.696, 1.763, 8.675], [-10.177, -3.525, 8.675], [-6.784, 3.525, 8.675], [-5.088, 1.763, 8.675], [-3.392, 0.0, 8.675], [-8.48, 1.763, 8.675], [-6.784, 0.0, 8.675], [-5.088, -1.763, 8.675], [-8.48, -1.763, 8.675], [-1.696, 0.0, 7.0], [-10.177, 1.763, 7.0], [-3.392, 5.288, 7.0], [-1.696, 3.525, 7.0], [0.0, 1.763, 7.0], [-6.784, -1.763, 7.0], [-5.088, 3.525, 7.0], [-3.392, 1.763, 7.0], [-8.48, 3.525, 7.0], [-6.784, 1.763, 7.0], [-5.088, 0.0, 7.0], [-8.48, 0.0, 7.0]]}, "structure_after_dft": {"cell_A": [[0.0, 7.051, 0.0], [-10.177, -3.525, 0.0], [0.0, 0.0, 26.493]], "symbols": ["Sb", "Sb", "Sb", "Sb", "Sb", "Sb", "Sb", "Sb", "Sb", "Sb", "Ni", "Ni", "Ni", "Ni", "Ni", "Ni", "Ni", "Ni", "Ni", "Ni", "Ni", "Ni", "Ni", "Ni", "Ni", "Ni", "Ni", "Ni", "Ni", "Ni", "Ni", "Ni", "Ni", "Ni", "Ni", "Ni", "Ni", "Ni", "Ni", "Ni", "Ni", "Ni", "Ni", "Ni", "Ni", "Ni", "Ni", "Ni", "Ni", "Ni", "Ni", "Ni", "Ni", "Ni", "Ni", "Ni", "Ni", "Ni", "Ni", "Ni", "Ni", "Ni", "Ni", "Ni", "Ni", "Ni", "Ni", "Ni", "Ni", "Ni", "Ni", "Ni", "Ni", "Ni", "Ni", "Ni", "Ni", "Ni", "Ni", "Ni", "Ni", "Ni"], "positions_A": [[-15.617, 1.674, 17.95], [-13.556, 3.005, 19.448], [-11.496, 1.676, 17.945], [-9.347, 2.911, 19.348], [-13.562, 5.283, 17.593], [-11.616, 6.327, 19.499], [-7.254, 1.743, 17.648], [-5.327, 2.801, 19.504], [-9.681, 5.266, 17.657], [-7.587, 6.442, 19.349], [-1.695, 5.283, 15.572], [-10.165, 0.001, 15.616], [-3.392, 3.536, 15.612], [-1.674, 1.762, 15.634], [-0.001, 0.004, 15.62], [-6.795, 3.526, 15.617], [-5.109, 1.76, 15.637], [-3.392, -0.018, 15.616], [-8.514, 1.764, 15.536], [-6.784, 0.003, 15.617], [-5.089, -1.766, 15.573], [-8.447, -1.762, 15.534], [-1.698, 0.001, 13.894], [-10.176, 1.763, 13.878], [-3.392, 5.285, 13.887], [-1.695, 3.518, 13.895], [-10.195, -1.762, 13.887], [-6.784, -1.762, 13.877], [-5.09, 3.518, 13.895], [-3.392, 1.762, 13.91], [-8.483, 3.527, 13.878], [-6.766, 1.764, 13.888], [-5.086, 0.002, 13.894], [-8.478, 0.002, 13.877], [-1.696, 1.763, 12.146], [-10.177, -3.525, 12.146], [-3.392, 0.0, 12.146], [-1.696, 5.288, 12.146], [-10.177, 0.0, 12.146], [-6.784, 0.0, 12.146], [-5.088, 5.288, 12.146], [-3.392, 3.525, 12.146], [-8.48, -1.763, 12.146], [-6.784, 3.525, 12.146], [-5.088, 1.763, 12.146], [-8.48, 1.763, 12.146], [-1.696, 3.525, 10.403], [-10.177, -1.763, 10.403], [-3.392, 1.763, 10.403], [-1.696, 0.0, 10.403], [-10.177, 1.763, 10.403], [-6.784, 1.763, 10.403], [-5.088, 0.0, 10.403], [-3.392, 5.288, 10.403], [-8.48, 0.0, 10.403], [-6.784, -1.763, 10.403], [-5.088, 3.525, 10.403], [-8.48, 3.525, 10.403], [-1.696, 5.288, 8.646], [-10.177, 0.0, 8.646], [-3.392, 3.525, 8.646], [-1.696, 1.763, 8.646], [-10.177, -3.525, 8.646], [-6.784, 3.525, 8.646], [-5.088, 1.763, 8.646], [-3.392, 0.0, 8.646], [-8.48, 1.763, 8.646], [-6.784, 0.0, 8.646], [-5.088, -1.763, 8.646], [-8.48, -1.763, 8.646], [-1.696, 0.0, 6.968], [-10.177, 1.763, 6.968], [-3.392, 5.288, 6.968], [-1.696, 3.525, 6.968], [0.0, 1.763, 6.968], [-6.784, -1.763, 6.968], [-5.088, 3.525, 6.968], [-3.392, 1.763, 6.968], [-8.48, 3.525, 6.968], [-6.784, 1.763, 6.968], [-5.088, 0.0, 6.968], [-8.48, 0.0, 6.968]]}}], "notes_on_the_results": {"notes": ["the sheet is chemically bound, by over 1 J/m², so mixed states may lie in its gap, and the barriers only say where the free sheet's edges would lie"]}, "run_times": ["starting structure from the learned potential PET-MAD, 2 runs (70 to 82 atoms): 85 to 86 s each on 16 vCPUs (AMD EPYC).", "r²SCAN+rVV10 relaxation in our DFT code, 2 runs (70 to 82 atoms): 1,058 to 1,161 s each on 60 vCPUs (Intel Xeon).", "r²SCAN+rVV10 single point in our DFT code, 2 runs (70 to 82 atoms): 704 to 2,043 s each on 60 vCPUs (AMD EPYC, Intel Xeon).", "r²SCAN+rVV10 single points on the whole and its two parts in our DFT code, 2 runs (70 to 82 atoms): 602 to 1,322 s each on 60 vCPUs (AMD EPYC)."]}